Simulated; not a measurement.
{"film": "amorphous SiO₂ of ordinary density, built by bond switching", "guest": "Mg", "charge": "+2", "method": "Plane-wave PAW DFT in our DFT code, at Γ, in fixed periodic cells with one added atom of the guest. Many starts were proposed by a learned potential, and r²SCAN found every structure here, with a cutoff of 330 eV, coarse grids and a held total spin. Energies are single points at those structures, with a free spin and the program's search for lower electronic states, in r²SCAN, r²SCAN+rVV10 and PBEsol at 570 eV, and in HSE06 and DD-PBE0 at 510 eV. (The cutoffs are smooth, and the program's warnings quote their upper ends, 10% higher.) Another method may prefer another site, spin or path than r²SCAN's. DD-PBE0 is PBE0 with 1/ε∞ of exact exchange, here 0.47. A full shell with a wide gap was tested for a magnetic state only in r²SCAN. There is no spin–orbit coupling, and no thermal or zero-point term. A cell's highest filled and lowest empty Kohn–Sham levels are given where they lie at the guest, shifted for its images, which can put them outside the gap.", "cells": "The film is modelled by 5 periodic cells, with no surface, which were chosen from 12 for a low energy and a wide gap. Each was built from chosen groups, with no dangling bond, by Wooten, Winer and Weaire's bond switching on our own rough springs, at a chosen 2.2 g/cm³, so its chemistry is assumed, and a deposited film has more defects. The learned potential PET-MAD-S 1.6 then relaxed each, with or without a brief anneal, and kept whichever of 50 or more local disturbances lowered it, and r²SCAN+rVV10 relaxed it to zero stress. This record uses 2 of them.", "check_against_measurements": "This film and charge haven't been checked. In the method's main check, which it missed, singly charged ions' barriers in SiO₂ and As₂Se₃ were about a quarter too low. Six looser comparisons were from 56% too low to 31% too high, and four disputed or doubtful measurements were missed by factors of 2 to 9.", "known_errors": "Cells' barriers scatter by a median 21% of their mean. A missed chain leaves a barrier too high, and a missed site too low. Searched twice as hard from another seed, 11 barriers under 2.8 eV moved by a mean of 7% (37% at worst). Higher ones are usually too high: 11 moved by a mean of 12% (39% at worst), mostly downwards. The RPA, at r²SCAN's structures, differed from 113 full shells' barriers by a mean of 4%, and VASP's r²SCAN from 14 barriers by 1%. In cells four times as large, 9 barriers at charge +1 moved by a mean of 1.4%, and 3 other saddles weren't found again. Real films have rarer and deeper traps, and other defects, than a few small cells do.", "film_alone": {"atoms_in_a_cell": {"Si": 36, "O": 72}, "density_g_per_cm3": 2.27, "r²SCAN_permittivity_at_Γ_as_a_median_of_three_cells": {"static": 3.81, "optical": 2.13}, "gap_at_Γ_eV": {"r²SCAN": 6.45, "r²SCAN+rVV10": 6.32, "PBEsol": 5.72, "HSE06": 7.55, "DD-PBE0": 10.63}}, "definitions": "A cell's barrier is the highest top on the lowest chain of hops found that takes the guest from its lowest site to a site at least 10 Å away, and counts from the lowest site. The search, in r²SCAN, pulled the guest from the low sites in many directions, ran elastic bands between some of them, converged the saddles that mattered, and relaxed to both sides of each. The other methods were run only at the first site and r²SCAN's one or two highest tops, so they can miss their own highest. It's that atom's own barrier, with no field and no other defect. The charge is the whole cell's, and the barrier has no correction for its images. The film's strain energy is that of its atoms as they stand, with the guest taken away, over the untouched film. Its lasting change compares the last site with the first, each emptied and relaxed. Two of the film's atoms count as bonded up to 0.33 Å over their covalent radii's sum, unless both are Si, Ge, B or P and they share two or more N, O or C neighbours. A bond is listed as broken or made only if their distance also changes by over 0.5 Å, and a metal's contacts with metals, Si or Ge aren't listed.", "this_charge's_mean_energy_over_the_stablest_at_mid-gap_eV": {"r²SCAN": 0.0, "HSE06": 0.0}, "mean_barrier_eV": {"r²SCAN": 1.18, "r²SCAN+rVV10": 1.18, "PBEsol": 1.1, "HSE06": 1.18, "DD-PBE0": 1.18}, "methods_spread_percent_of_r²SCAN's": 7, "methods_agree_on_the_cells'_order": true, "rates": {"about": "log₁₀ of the rate a second of such a move, from each method's mean barrier, with an assumed prefactor of 10¹³ a second, no field, and the film and the charge unchanged. An error of 0.2 eV is 1.5 powers of ten at 400 °C.", "100 °C": {"r²SCAN": -2.9, "r²SCAN+rVV10": -2.9, "PBEsol": -1.9, "HSE06": -2.9, "DD-PBE0": -2.9, "r²SCAN's_slowest_and_fastest_cells": [-5.0, -1.0]}, "400 °C": {"r²SCAN": 4.2, "r²SCAN+rVV10": 4.2, "PBEsol": 4.8, "HSE06": 4.2, "DD-PBE0": 4.2, "r²SCAN's_slowest_and_fastest_cells": [3.0, 5.3]}}, "by_cell": {"cell 1": {"search": "209 pulls and 16 bands met 49 sites and 19 converged saddles, in 5,238 force calls, of which the last 3,815 gained little or nothing.", "barrier_eV": {"r²SCAN": 1.33, "r²SCAN+rVV10": 1.32, "PBEsol": 1.27, "HSE06": 1.36, "DD-PBE0": 1.34}, "r²SCAN": {"lowest_site": {"film's_bonds_changed": "none", "neighbours_Å": "O 1.99, O 2.03, O 2.06, O 2.10, O 2.16", "guest's_Bader_charge_e": 1.78, "cell's_moment_μB": 0, "film's_strain_energy_eV": 2.06, "atoms_within_3.6_Å_of_the_guest_xyz": "O 0.83 -0.10 -1.80; O 0.40 1.69 1.06; O -1.67 -0.45 1.12; O 0.03 -2.02 -0.60; O -1.68 0.98 -0.93; Si -2.54 0.80 0.46; Si 0.53 -1.70 -2.13; Si -2.10 -2.04 1.45; Si 1.02 1.13 -2.91; Si -0.79 2.91 1.32; Si 0.31 -3.26 0.47; Si 1.85 2.04 1.84; O -0.67 -2.78 1.66; O -2.24 2.19 1.20; Si -1.91 1.55 -2.48; O -0.41 1.90 -2.99; O 3.08 1.59 0.93"}, "highest_top": {"distance_from_the_lowest_site_Å": 7.0, "film's_bonds_changed_since_then": "none", "neighbours_Å": "O 1.94, O 1.97, O 2.02, O 2.09", "guest's_Bader_charge_e": 1.78, "cell's_moment_μB": 0, "film's_strain_energy_eV": 2.3, "atoms_within_3.6_Å_of_the_guest_xyz": "O 0.48 0.11 1.88; O -0.12 -0.09 -1.97; O 0.83 -1.79 -0.44; O -1.20 1.54 0.74; Si -0.85 1.02 2.28; Si 0.78 -1.50 -2.09; Si -0.15 1.53 -2.43; O -2.81 0.19 -0.68; O 1.24 2.05 -1.78; Si -2.39 1.74 -0.43; O -1.43 2.17 -1.67; Si 1.16 -1.23 2.63; Si 0.42 -3.12 0.52; O 0.34 -2.48 2.00; O -1.94 -0.12 2.60; O 2.62 -1.25 2.04"}, "hops": [{"top_eV": 1.31, "neighbours_at_the_top_Å": "O 1.98, O 1.98, O 1.98, O 1.99", "next_site_eV": 0.68, "neighbours_there_Å": "O 2.00, O 2.05, O 2.09, O 2.10, O 2.39", "guest_moves_Å": 3.1, "film's_largest_move_Å": 1.0, "lesser_sites_passed": 1}, {"top_eV": 1.02, "neighbours_at_the_top_Å": "O 2.07, O 2.08, O 2.32, O 2.39, O 2.58", "next_site_eV": 0.84, "neighbours_there_Å": "O 2.09, O 2.09, O 2.17, O 2.22, O 2.32", "guest_moves_Å": 1.6, "film's_largest_move_Å": 0.3, "lesser_sites_passed": 1}, {"top_eV": 1.25, "neighbours_at_the_top_Å": "O 1.94, O 1.97, O 2.01, O 2.06", "next_site_eV": 0.53, "neighbours_there_Å": "O 2.05, O 2.10, O 2.11, O 2.16, O 2.31", "guest_moves_Å": 3.2, "film's_largest_move_Å": 0.5}, {"top_eV": 1.33, "neighbours_at_the_top_Å": "O 1.94, O 1.97, O 2.02, O 2.09", "next_site_eV": 0.3, "neighbours_there_Å": "O 2.05, O 2.08, O 2.12, O 2.14", "guest_moves_Å": 4.5, "film's_largest_move_Å": 0.6, "lesser_sites_passed": 1}, {"top_eV": 0.66, "top_is": "a site with next to no barrier beside it", "neighbours_at_the_top_Å": "O 1.95, O 2.01, O 2.06, O 2.08", "next_site_eV": 0.66, "neighbours_there_Å": "O 1.95, O 2.01, O 2.06, O 2.08", "guest_moves_Å": 1.3, "film's_largest_move_Å": 1.1, "lesser_sites_passed": 1}], "film's_bonds_changed_at_the_end": "none", "lasting_change_in_the_film_eV": 0.0}}, "cell 2": {"search": "322 pulls and 23 bands met 61 sites and 20 converged saddles, in 6,970 force calls, of which the last 3,835 gained little or nothing.", "barrier_eV": {"r²SCAN": 1.03, "r²SCAN+rVV10": 1.04, "PBEsol": 0.94, "HSE06": 1.0, "DD-PBE0": 1.02}, "r²SCAN": {"lowest_site": {"film's_bonds_changed": "none", "neighbours_Å": "O 2.07, O 2.09, O 2.11, O 2.16, O 2.39", "guest's_Bader_charge_e": 1.79, "cell's_moment_μB": 0, "film's_strain_energy_eV": 1.96, "atoms_within_3.6_Å_of_the_guest_xyz": "O -0.33 -0.10 2.04; O 1.24 1.68 0.01; O 1.60 -1.15 -0.77; O -2.00 0.63 0.49; O -0.70 -2.00 -1.09; Si 0.79 -2.63 -0.72; O -1.00 2.55 -0.90; Si -1.96 0.30 2.12; Si 0.21 2.97 0.08; Si 2.71 -0.19 -1.61; Si -2.44 1.99 -0.38; O 0.62 -3.06 0.82; O 1.85 0.84 -2.54; O -0.26 2.87 1.60; Si 0.59 -0.75 3.28; Si 2.88 1.93 0.33; O 3.50 0.66 -0.46; O 2.12 -0.67 2.82"}, "highest_top": {"distance_from_the_lowest_site_Å": 7.0, "film's_bonds_changed_since_then": "none", "neighbours_Å": "O 2.01, O 2.01, O 2.05, O 2.13, O 2.41", "guest's_Bader_charge_e": 1.78, "cell's_moment_μB": 0, "film's_strain_energy_eV": 2.24, "atoms_within_3.6_Å_of_the_guest_xyz": "O 1.29 0.32 -1.50; O 0.16 -1.94 0.48; O -0.51 -0.07 1.99; O -0.57 1.84 -0.92; O -2.27 0.02 -0.82; Si -2.15 1.61 -0.45; O 2.67 -0.20 0.54; Si -0.24 -1.71 2.12; Si 0.50 1.62 -2.17; O 0.41 2.31 1.62; Si -0.89 1.57 2.24; Si 2.66 -0.52 -1.06; O -2.10 1.79 1.16; Si 0.93 -2.89 -0.72; O 2.28 -2.09 -1.13; O 0.05 -2.88 -2.06; O -0.32 1.07 -3.42"}, "hops": [{"top_eV": 0.23, "neighbours_at_the_top_Å": "O 1.96, O 2.00, O 2.04, O 2.60, O 2.66", "next_site_eV": 0.02, "neighbours_there_Å": "O 2.03, O 2.03, O 2.04, O 2.10, O 2.39", "guest_moves_Å": 1.5, "film's_largest_move_Å": 0.5}, {"top_eV": 0.35, "neighbours_at_the_top_Å": "O 1.98, O 1.99, O 2.04, O 2.21, O 2.51, O 2.62", "next_site_eV": 0.08, "neighbours_there_Å": "O 1.99, O 2.01, O 2.04, O 2.06, O 2.10", "guest_moves_Å": 1.9, "film's_largest_move_Å": 0.4}, {"top_eV": 1.03, "neighbours_at_the_top_Å": "O 2.01, O 2.01, O 2.05, O 2.13, O 2.41", "next_site_eV": 0.08, "neighbours_there_Å": "O 2.02, O 2.03, O 2.15, O 2.27, O 2.32, O 2.42", "guest_moves_Å": 7.2, "film's_largest_move_Å": 0.5, "lesser_sites_passed": 5}, {"top_eV": 0.5, "neighbours_at_the_top_Å": "O 2.04, O 2.05, O 2.06, O 2.08", "next_site_eV": 0.38, "neighbours_there_Å": "O 2.07, O 2.10, O 2.10, O 2.27, O 2.41", "guest_moves_Å": 2.4, "film's_largest_move_Å": 0.6}], "film's_bonds_changed_at_the_end": "none", "lasting_change_in_the_film_eV": 0.0}}}, "run_times": ["further relaxations at one charge, in r²SCAN at the searches' cutoff, in our DFT code, 2 runs (109 atoms): 1,026 to 1,178 s each on 8 vCPUs (Intel Xeon).", "a stretch of the search for hops, in r²SCAN at the searches' cutoff, in our DFT code, 3 runs (109 atoms): 2,427 to 7,465 s each on 16 vCPUs (AMD EPYC, Intel Xeon).", "bands that could complete a lower chain, in r²SCAN at the searches' cutoff, in our DFT code, 2 runs (109 atoms): 26 to 50 s each on one H100.", "single points in r²SCAN, with the search for lower states, in our DFT code, 7 runs (108 to 109 atoms): 183 to 314 s each on 8 vCPUs (AMD EPYC, Intel Xeon).", "single points in r²SCAN, then r²SCAN+rVV10, then PBEsol, with the search for lower states, in our DFT code, 5 runs (109 atoms): 102 to 268 s each on 8 vCPUs (Intel Xeon).", "single points in HSE06, then DD-PBE0, with the search for lower states, in our DFT code, 5 runs (109 atoms): 14 to 20 s each on one H100.", "relaxations of the film with the guest taken out, in r²SCAN at the searches' cutoff, in our DFT code, 2 runs (108 atoms): 160 to 320 s each on 4 vCPUs (Intel Xeon)."]}